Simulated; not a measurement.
{"molecule": "As(NEtMe)2(OH)", "what": "The cross section and rate for the ionisation of bis(ethylmethylamino)(hydroxy)arsine by electrons, with its polarisability, in the gas", "formula": "C6H17AsN2O", "ligands": {"NEtMe": "ethylmethylamido", "OH": "hydroxo"}, "about": "Each species is calculated as one molecule in vacuum, in its lowest form found. Molecules are chosen to fill series, and some have never been made.", "series": ["The ions of M(NEtMe)2(OH), in the gas", "The ions of As(OH)X2, in the gas"], "method": {"structure": "The lowest form found of the neutral, a singlet, from starts that the learned potential OrbMol-v2 proposed. It was relaxed in ωB97X-D3(BJ), in PySCF.", "cross_section": "The binary-encounter-Bethe (BEB) model of Kim and Rudd (Phys. Rev. A 50, 3954), a formula with no fitted constant, on the binding and kinetic energies of Hartree–Fock orbitals from PySCF 2.15.1. Those are in def2-TZVP. The level with the largest share (94%) of the orbital that ωB97X-D3(BJ)'s ion lacks is moved to ωB97M-V's vertical ionisation energy, as is any that lies above that, and the others keep Hartree–Fock's energies, which are often too deep. The rates depend strongly on those levels, so they're rougher than the peak. It's the total over all the ions that a collision gives, but leaves out excitation followed by autoionisation. Orbitals of like energies are listed together. Atoms beyond Ne have that basis uncontracted, and SBKJC core potentials, after Huo and Kim (Chem. Phys. Lett. 319, 576). Ionisation from those cores is left out.", "on_G₀W₀'s_levels": "The same sum, on ωB97X-D3(BJ)'s orbitals in that basis, with their binding energies from PySCF's G₀W₀ (density-fitted, by analytic continuation), and with no level moved. Each estimates a band of the photoelectron spectrum, without spin–orbit coupling, though beyond about 20 eV a real band often breaks up into satellites. Levels that DFT puts deeper than 40 eV only keep DFT's energies, and are marked so. A level's make-up is Löwdin's, in the free atoms' orbitals.", "dipole_and_polarisability": "ωB97M-V without its VV10 term, in PySCF, with all electrons in x2c-TZVPPall and diffuse functions. The polarisability is the electronic part alone, from the dipole in small static fields."}, "checks_against_measurements": ["On 13 measured peak cross sections of main-group molecules (etchants, CO2 and halides of Si, Ga, Ge and Sn), BEB on Hartree–Fock's levels is off by a mean of 1.54 Å² (20.6%), and it misses the limits that were set beforehand (20% in values, 50% in their differences, and 85% of those with the right sign). Its mean signed error is -9.8%, and its largest is 3.71 Å². Its differences between related molecules are 38% off, and 10 of the 11 that are clearly not zero have the right sign. On those 13, BEB on G₀W₀'s levels is off by 22.7%, and misses the limits too. On 7 more (alcohols, oxides of nitrogen and C2H2), which are too few to judge, the two are off by 12.5% and 20.6%, or 16.1% and 19.5% with a rough value for SiMe4.", "The rates, and the cross sections away from the peak, aren't checked.", "On 240 measured photoelectron bands up to 20 eV, of 50 small closed-shell molecules with no metal (matched in order), G₀W₀ is off by a mean of 0.24 eV (1.6%) and at most 1.0 eV, which passes the limit of 3% that was set beforehand. On 58 measured first bands of closed shells, many with heavy atoms, G₀W₀ is off by a mean of 0.15 eV (1.3%) and at most 0.5 eV, which passes the limit of 3% that was set beforehand. Radicals' aren't checked.", "On 16 measured polarisabilities (of hydrides, halides, three metallocenes and OsO4), ωB97M-V is off by a mean of 0.31 Å³ (3.6%), which passes the limit of 6% that was set beforehand, as do its trends. It had no case like this one, so this counts as unchecked."], "vertical_ionisation_energy_eV": {"ωB97M-V": 7.97, "PBE0-D3(BJ)": 7.7, "r²SCAN-D4": 7.48, "B2GP-PLYP-D3(BJ)": 7.97}, "Hartree–Fock_orbitals_[binding_eV,kinetic_eV,electrons]": [[9.1, 36.5, 2, "moved to the ionisation energy"], [9.9, 44.4, 2], [11.3, 33.2, 2], [12.3, 43.7, 2], [13.2, 33.0, 4], [13.6, 45.2, 4], [14.0, 31.4, 4], [14.7, 36.0, 2], [14.9, 31.0, 4], [15.2, 32.9, 2], [15.8, 30.1, 2], [16.3, 32.4, 4], [17.3, 29.1, 4], [17.8, 28.6, 2], [18.3, 37.2, 2], [20.4, 34.6, 2], [21.7, 36.8, 2], [22.7, 33.2, 2], [24.9, 35.4, 4], [27.4, 36.9, 4], [32.7, 46.1, 4], [35.9, 67.4, 2], [305.9, 436.0, 12], [423.0, 601.9, 4], [559.0, 794.5, 2]], "BEB_cross_section_Å²": {"8 eV": 0.0054, "10 eV": 0.442, "12 eV": 1.13, "15 eV": 2.95, "20 eV": 8.08, "30 eV": 16.2, "50 eV": 23.4, "70 eV": 25.1, "100 eV": 24.7, "200 eV": 19.8, "500 eV": 11.7, "1000 eV": 7.09}, "its_peak": {"eV": 78, "Å²": 25.2}, "BEB_rate_coefficient_for_Maxwellian_electrons_m³_per_s": {"kT = 2 eV": {"value": 6.9e-16, "with_the_methods'_highest_and_lowest_ionisation_energies": [6.9e-16, 8.6e-16]}, "kT = 3 eV": {"value": 4.8e-15, "with_the_methods'_highest_and_lowest_ionisation_energies": [4.8e-15, 5.5e-15]}, "kT = 5 eV": {"value": 3e-14, "with_the_methods'_highest_and_lowest_ionisation_energies": [3e-14, 3.2e-14]}, "kT = 10 eV": {"value": 1.6e-13, "with_the_methods'_highest_and_lowest_ionisation_energies": [1.6e-13, 1.7e-13]}}, "on_G₀W₀'s_levels": {"G₀W₀_levels_[binding_eV,kinetic_eV,electrons,make-up]": [[8.2, 40.6, 2, "60% N 2p"], [8.7, 46.2, 2, "61% N 2p"], [10.5, 34.8, 2, "31% As 4p, 24% N 2p"], [11.1, 52.1, 2, "46% O 2p, 24% N 2p"], [12.0, 44.4, 2, "45% O 2p, 22% C 2p"], [12.3, 35.3, 4, "44% C 2p, 34% H 1s"], [12.6, 39.9, 2, "37% C 2p, 22% H 1s"], [13.1, 32.3, 4, "58% C 2p, 31% H 1s"], [13.6, 38.1, 2, "46% C 2p, 24% H 1s"], [14.0, 30.7, 6, "57% C 2p, 30% H 1s"], [14.7, 29.4, 2, "53% C 2p, 29% H 1s"], [15.0, 32.9, 4, "50% C 2p, 20% N 2p"], [15.9, 29.9, 4, "51% C 2p, 22% H 1s"], [16.3, 29.5, 2, "42% C 2p, 24% N 2p"], [16.7, 35.4, 2, "28% O 2p, 28% C 2p"], [18.4, 36.3, 2, "26% C 2p, 24% H 1s"], [19.4, 37.9, 2, "32% H 1s, 25% C 2s"], [20.3, 34.2, 2, "25% C 2s, 22% H 1s"], [21.8, 37.8, 2, "37% C 2s, 30% H 1s"], [22.1, 33.8, 2, "33% C 2s, 25% H 1s"], [23.9, 37.8, 4, "53% C 2s, 26% H 1s"], [27.7, 47.4, 4, "41% N 2s, 24% C 2s"], [30.5, 65.2, 2, "64% O 2s"], [279.9, 435.5, 12, "99% C 1s", "DFT's"], [391.9, 601.4, 4, "100% N 1s", "DFT's"], [522.5, 793.9, 2, "100% O 1s", "DFT's"]], "BEB_cross_section_Å²": {"10 eV": 0.51, "12 eV": 1.4, "15 eV": 4.09, "20 eV": 10.3, "30 eV": 19.5, "50 eV": 27.1, "70 eV": 28.7, "100 eV": 27.9, "200 eV": 22.1, "500 eV": 12.9, "1000 eV": 7.83}, "its_peak": {"eV": 74, "Å²": 28.7}, "BEB_rate_coefficient_for_Maxwellian_electrons_m³_per_s": {"kT = 2 eV": 8.5e-16, "kT = 3 eV": 6.2e-15, "kT = 5 eV": 3.8e-14, "kT = 10 eV": 2e-13}, "agreement": "Its first level, at 8.22 eV, is 3% above ωB97M-V's vertical ionisation energy. Its peak is 14% above that on Hartree–Fock's levels, and its rate at kT = 3 eV is 28% above theirs."}, "in_ωB97M-V": {"dipole_moment_D": 1.9, "mean_polarisability_Å³": 19.3}, "atoms_in_ωB97X-D3(BJ)_Å": "As 0.000 0.000 0.000; C 2.556 -2.973 -1.339; C 2.104 -1.539 -1.072; N 1.167 -1.449 0.050; C 1.829 -1.581 1.345; H 3.228 -3.008 -2.211; H 3.102 -3.399 -0.483; H 1.688 -3.619 -1.543; H 2.992 -0.896 -0.897; H 1.599 -1.148 -1.968; H 2.661 -0.860 1.476; H 2.242 -2.595 1.465; H 1.104 -1.423 2.157; C -1.121 0.734 -3.794; C -1.424 0.683 -2.298; N -0.737 -0.404 -1.613; C -1.262 -1.732 -1.873; H -1.459 -0.179 -4.309; H -0.038 0.839 -3.965; H -1.633 1.588 -4.264; H -2.520 0.608 -2.141; H -1.109 1.633 -1.834; H -1.120 -2.017 -2.929; H -2.344 -1.800 -1.644; H -0.724 -2.467 -1.258; O -1.142 -0.711 1.187; H -1.186 -1.669 1.052", "run_times": ["ωB97X-D3(BJ) relaxations of a neutral species, with its vibrations, and its single points in four functionals and with spin–orbit coupling, and its ions at that structure, its Hartree–Fock orbitals and its dipole in small fields, in PySCF (27 atoms): 2,115 s on 16 vCPUs (Intel Xeon).", "ωB97X-D3(BJ) single points of a neutral and its cation, with the neutral's Hartree–Fock orbitals and G0W0 levels, in PySCF (27 atoms): 220 s on 16 vCPUs (AMD EPYC)."]}